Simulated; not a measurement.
{"subject": "A step of wet etching: the Si–H bond of Si(SiH₃)₃–H, attacked in water by HO₂⁻, as an oxidant, with 1 further water molecule", "context": "The cluster is a free molecule that stands for one site of silicon, with no lattice to hold it. The etchant is met in the SC-1 clean. Clusters and etchants are crossed systematically, so this needn't be a workable etch, and one step's rate isn't a film's etch rate.", "cluster_smiles": "[SiH3][Si:1]([SiH3])([SiH3])[H:2]", "etchant_smiles": "[O-:3][OH:4]", "numbered_atoms": "1 is the centre, 2 leaves it, and 3 or an atom like it attacks, and parts from 4. Protons on N, O, S and halogens are free to move, so the names are of the starting forms.", "total_charge": -1, "method": {"search": "A learned potential (OrbMol-v2), with a correction for the solvent that we fitted to DFT, searched at random for the complexes, intermediates and saddles, with protons passing directly or by way of the other molecules. It kept only paths on which the named etchant breaks the named bond, though a water may bind the centre too, and which leave the cluster's other bonds whole. So an attack by another of the molecules, on another bond or on a capping group may be faster. Most of that search ran on a quicker network that we taught to copy the potential, which then refined the lowest. All structures are closed shells, so no path by way of radicals, or of the solid's own electrons and holes, was searched.", "structures_and_vibrations": "B3LYP-D4 in PySCF, in a C-PCM continuum of water with SMD's radii (but at least 2 Å for metals), then converged the lowest candidates, followed each saddle downhill to both its ends by relaxations in short steps, and gave the vibrations, by differences of its forces. Its basis is def2-SVP on H to F, and def2-TZVP on heavier atoms without the main groups' f functions, with diffuse functions on N, chalcogens and halogens. Every structure, vibration and energy here is from DFT or beyond. ", "energies": "Final energies are single points by PySCF, in the def2-TZVPD basis with density fitting, in SMD's continuum of water at 25 °C, with SMD18's radii for Br and I and at least 2 Å for each metal. Elements past Kr have def2's scalar-relativistic core potentials, and there is no other relativity, no spin–orbit coupling and no counterpoise correction. The second continuum is C-PCM, with 1.2 times the van der Waals radii (1.32 Å for H, and at least 2.4 Å for metals) and no surface tensions. The values in a vacuum are on the same structures. There most ions with two or more negative charges don't bind their last electrons, which only the basis holds in. CCSD(T) is a composite estimate of its basis limit in a vacuum, with ωB97M-V's solvation energy added: Hartree–Fock in quadruple zeta, MP2's correlation extrapolated from triple and quadruple zeta (both by PySCF), and Psi4's DLPNO-CCSD(T) less its local MP2 in triple zeta, with its normal cut-offs, but for a tight one on pairs and looser ones on triples. The bases are jun-cc-pV(n+d)Z for H, B to F and Al to Cl, cc-pwCVnZ for the d block, and aug-cc-pwCVnZ less its highest diffuse shell for the heavier p block, with core potentials from Cu on. The d block's outer cores and the heavier p block's d shells are correlated, and other cores are frozen. On 14 small reactions of ours, the local approximation was 0.014 eV (0.6% of their mean size) from canonical CCSD(T) on average, and at most 0.04 eV (3%), and bound every complex a little too weakly. ωB97M-V was repeated in def2-QZVPPD, as a check of the basis. Psi4 repeated ωB97M-V as a second code, with PCMSolver's IEF-PCM on the same spheres, in the median of five tilings. It began from PySCF's orbitals in a small basis, and took from PySCF SMD's surface tensions and any core potentials' integrals.", "charges_and_bond_orders": "Charges, Wiberg's bond orders (both in intrinsic atomic orbitals) and frontier levels are ωB97M-V's in SMD. Atoms are numbered by their lines in that point's own structure, and angles are in degrees.", "free_energies": "A free energy adds to each method's energy the zero-point and thermal terms of a rigid rotor and harmonic oscillator, with Grimme's free-rotor entropy for soft modes, at 1 mol/L. Each state is the lowest arrangement that was found for it, with no symmetry number or entropy of conformers, so values are for one bond. Changes of conformer and of hydrogen bonds, the moves of protons away from an intermediate's centre or within the reactants' and products' complexes, and a metal's uptake of water are all taken to be fast.", "barriers_and_rates": "The barrier is the largest rise in free energy along the path, from the separate reactants, their complex, or any intermediate that is reached before that rise's top. B3LYP-D4, with estimated thermal terms, judges which minima off the path are so reached. But where such a minimum seemed deep enough to raise the barrier, and its way in lay within about 30 kJ/mol of that top, ωB97M-V at 25 °C settles it for all methods. Every method's barrier is along the path that is lowest by ωB97M-V, which needn't be its own lowest. Rates are Eyring's, with no tunnelling or recrossing. The continuum is that of pure water at 25 °C at every temperature, which is a rough stand-in for a hot or concentrated bath, and its own entropy is counted in the energy. Bringing molecules together costs a gas's entropy here, so a barrier from the separate reactants probably grows too fast with temperature, by roughly 15 kJ/mol in 100 K, and these rates give no reliable activation energy."}, "known_errors": "These calculations missed their check against measurements, in every method. On 31 measured rates of molecules in water, ωB97M-V's barriers are 13 kJ/mol (17%) off on average, which is over a hundredfold in rate. It orders 49 of 53 clearly different pairs of molecules' rates rightly, but its differences are about as far off as the measured ones are large. Against 19 etch rates of Si, Ge and their compounds, each taken as one site's barrier, it's 27 kJ/mol (30%) off, and orders only 16 of 21 clear pairs rightly, so it doesn't predict selectivities. Its 22 activation energies are 30 kJ/mol (51%) too low on average. No molecule tested an oxidation, fluoride's attack on Si, or any bond of Si or Ge but Si–O, and nothing tested HfO₂, ZrO₂, a low-k film or any III–V compound but AlN. For Si–Si and Si–H bonds, ωB97M-V's barriers are 4 kJ/mol (5%) off on average against five etch rates of silicon, in baths with no oxidant. The continuum alone hydrates a small ion too weakly, so with few waters the separate reactants lie too high, by tens of kJ/mol where there are none, and the levels above them are too low. The barrier can still be much higher, with so little water to carry a proton or hydrate the group that leaves. In our oxidations by peroxides, ωB97M-V is on average 14 kJ/mol (about 12% of the barrier) above CCSD(T) at 100 highest saddles whose O–O is over 1.7 Å, by up to 49, but on average level with it at 292 shorter ones. So a barrier with a long O–O is probably too high, and its choice between two mechanisms with unlike O–O lengths is unreliable. The products' complex is the lowest oxidised form that was found, which may lie further steps beyond the last saddle. In our own tests, three new searches in place of the one, with an earlier and less thorough way of following them up, moved 102 barriers by 4 kJ/mol (6%) on average, 13 of them by over 10, and by at most 26. Converging and vibrating the structures again in a triple-zeta basis on every atom moved 21 smaller cases' barriers by 1.2 kJ/mol (1.4%) on average, and by at most 4. The forces leave out the grid's response. Adding it, on a finer grid, moved 34 structures' free energies by 0.3 kJ/mol on average (0.4% of a typical barrier), and by at most 3.", "separate_reactants": {"about": "The zero of every level is the cluster alone at 1 mol/L, and the etchant together with its waters at 1 mol/L, each in the continuum.", "cluster": {"centre": "Si2", "centre's_charge": -0.0, "centre's_neighbours": [{"atoms": "Si2–H8", "group": "H, which leaves", "length_ang": 1.491, "bond_order": 0.96, "charge": -0.09}, {"atoms": "Si2–Si1", "group": "SiH₃", "length_ang": 2.346, "bond_order": 1.0, "charge": 0.41, "angle_from_the_leaving_atom": 109}, {"atoms": "Si2–Si3", "group": "SiH₃", "length_ang": 2.346, "bond_order": 1.0, "charge": 0.41, "angle_from_the_leaving_atom": 109}, {"atoms": "Si2–Si4", "group": "SiH₃", "length_ang": 2.346, "bond_order": 1.0, "charge": 0.41, "angle_from_the_leaving_atom": 109}], "highest_filled_eV": -9.767, "lowest_empty_eV": 1.078}, "etchant_with_its_waters": {"molecules": "HO₂⁻ + H₂O", "highest_filled_eV": -8.452}}, "mechanism": "oxidation in several steps", "lowest_path_found": [{"point": "the reactants' complex", "molecules": "Si₄H₁₀ + HO₂⁻ + H₂O", "free_energy_at_25_C_kJ_per_mol": {"ωB97M-V": 27.7, "PBE0-D3(BJ)": 34.4, "r²SCAN-D4": 27.5, "LC-ωPBE-D3(BJ)": 35.0, "CCSD(T)": 32.9, "ωB97M-V in C-PCM": 17.6}, "energy_without_thermal_terms_by_ωB97M-V_kJ_per_mol": -26.5, "centre": "Si2", "centre's_charge": 0.04, "centre's_neighbours": [{"atoms": "Si2–H5", "group": "H, which leaves", "length_ang": 1.502, "bond_order": 0.92, "charge": -0.14}, {"atoms": "Si2–Si1", "group": "SiH₃", "length_ang": 2.342, "bond_order": 1.0, "charge": 0.42, "angle_from_the_leaving_atom": 108}, {"atoms": "Si2–Si3", "group": "SiH₃", "length_ang": 2.329, "bond_order": 0.99, "charge": 0.44, "angle_from_the_leaving_atom": 110}, {"atoms": "Si2–Si4", "group": "SiH₃", "length_ang": 2.345, "bond_order": 1.0, "charge": 0.41, "angle_from_the_leaving_atom": 106}]}, {"point": "saddle 1", "what": "Between the two ends of its descents, Si2–O6 forms.", "unstable_mode_per_cm": "76i", "that_mode_mostly_changes": ["Si2–O6"], "free_energy_at_25_C_kJ_per_mol": {"ωB97M-V": 25.6, "PBE0-D3(BJ)": 32.5, "r²SCAN-D4": 25.3, "LC-ωPBE-D3(BJ)": 35.3, "CCSD(T)": 32.6, "ωB97M-V in C-PCM": 11.2}, "energy_without_thermal_terms_by_ωB97M-V_kJ_per_mol": -28.2, "note": "By ωB97M-V, with the thermal terms, it lies under a neighbouring minimum, and so is no barrier from that side.", "centre": "Si2", "centre's_charge": 0.14, "centre's_neighbours": [{"atoms": "Si2–H5", "group": "H, which leaves", "length_ang": 1.539, "bond_order": 0.82, "charge": -0.23}, {"atoms": "Si2–Si1", "group": "SiH₃", "length_ang": 2.348, "bond_order": 0.97, "charge": 0.4, "angle_from_the_leaving_atom": 98}, {"atoms": "Si2–Si3", "group": "SiH₃", "length_ang": 2.337, "bond_order": 0.98, "charge": 0.4, "angle_from_the_leaving_atom": 99}, {"atoms": "Si2–Si4", "group": "SiH₃", "length_ang": 2.348, "bond_order": 0.98, "charge": 0.4, "angle_from_the_leaving_atom": 97}, {"atoms": "Si2–O6", "group": "O(O)", "length_ang": 2.217, "bond_order": 0.19, "charge": -0.59, "hydrogen_bonds_accepted": 1, "angle_from_the_leaving_atom": 176}]}, {"point": "intermediate 1", "what": "an adduct", "molecules": "Si₄H₁₁O₂⁻ + H₂O", "free_energy_at_25_C_kJ_per_mol": {"ωB97M-V": 11.6, "PBE0-D3(BJ)": 17.5, "r²SCAN-D4": 9.4, "LC-ωPBE-D3(BJ)": 22.9, "CCSD(T)": 17.3, "ωB97M-V in C-PCM": -4.7}, "energy_without_thermal_terms_by_ωB97M-V_kJ_per_mol": -41.4, "centre": "Si2", "centre's_charge": 0.25, "centre's_neighbours": [{"atoms": "Si2–H5", "group": "H, which leaves", "length_ang": 1.59, "bond_order": 0.71, "charge": -0.28}, {"atoms": "Si2–Si1", "group": "SiH₃", "length_ang": 2.342, "bond_order": 0.96, "charge": 0.36, "angle_from_the_leaving_atom": 88}, {"atoms": "Si2–Si3", "group": "SiH₃", "length_ang": 2.344, "bond_order": 0.96, "charge": 0.36, "angle_from_the_leaving_atom": 88}, {"atoms": "Si2–Si4", "group": "SiH₃", "length_ang": 2.354, "bond_order": 0.94, "charge": 0.36, "angle_from_the_leaving_atom": 87}, {"atoms": "Si2–O6", "group": "O(O)", "length_ang": 1.926, "bond_order": 0.34, "charge": -0.57, "hydrogen_bonds_accepted": 1, "angle_from_the_leaving_atom": 174}]}, {"point": "saddle 2", "what": "Between the two ends of its descents, H5–O6 forms, Si2–H5 breaks and O6–O7 breaks.", "unstable_mode_per_cm": "691i", "that_mode_mostly_changes": ["H5–O6", "O6–O7"], "free_energy_at_25_C_kJ_per_mol": {"ωB97M-V": 85.7, "PBE0-D3(BJ)": 68.4, "r²SCAN-D4": 33.1, "LC-ωPBE-D3(BJ)": 112.8, "CCSD(T)": 69.6, "ωB97M-V in C-PCM": 69.4}, "energy_without_thermal_terms_by_ωB97M-V_kJ_per_mol": 41.0, "centre": "Si2", "centre's_charge": 0.42, "centre's_neighbours": [{"atoms": "Si2–H5", "group": "H, which leaves", "length_ang": 1.601, "bond_order": 0.56, "charge": -0.1}, {"atoms": "Si2–Si1", "group": "SiH₃", "length_ang": 2.414, "bond_order": 0.85, "charge": 0.26, "angle_from_the_leaving_atom": 86}, {"atoms": "Si2–Si3", "group": "SiH₃", "length_ang": 2.347, "bond_order": 0.95, "charge": 0.33, "angle_from_the_leaving_atom": 118}, {"atoms": "Si2–Si4", "group": "SiH₃", "length_ang": 2.359, "bond_order": 0.93, "charge": 0.31, "angle_from_the_leaving_atom": 133}, {"atoms": "Si2–O6", "group": "O(O)", "length_ang": 1.759, "bond_order": 0.51, "charge": -0.63, "hydrogen_bonds_accepted": 0, "angle_from_the_leaving_atom": 60}], "other_changing_bonds": [{"atoms": "H5–O6", "length_ang": 1.675, "bond_order": 0.24}, {"atoms": "O6–O7", "length_ang": 1.744, "bond_order": 0.67}]}, {"point": "the products' complex", "molecules": "Si₄H₉O⁻ + 2 H₂O", "free_energy_at_25_C_kJ_per_mol": {"ωB97M-V": -406.9, "PBE0-D3(BJ)": -405.4, "r²SCAN-D4": -410.5, "LC-ωPBE-D3(BJ)": -405.4, "CCSD(T)": -419.6, "ωB97M-V in C-PCM": -417.3}, "energy_without_thermal_terms_by_ωB97M-V_kJ_per_mol": -460.6, "centre": "Si2", "centre's_charge": 0.6, "centre's_neighbours": [{"atoms": "Si2–H5", "group": "H(O), which leaves", "length_ang": 3.887, "bond_order": 0, "charge": 0.4}, {"atoms": "Si2–Si1", "group": "SiH₃", "length_ang": 2.362, "bond_order": 0.92, "charge": 0.31}, {"atoms": "Si2–Si3", "group": "SiH₃", "length_ang": 2.364, "bond_order": 0.92, "charge": 0.3}, {"atoms": "Si2–Si4", "group": "SiH₃", "length_ang": 2.364, "bond_order": 0.92, "charge": 0.3}, {"atoms": "Si2–O6", "group": "O", "length_ang": 1.614, "bond_order": 0.92, "charge": -1.07, "hydrogen_bonds_accepted": 2}]}], "barrier": {"at_25_C_kJ_per_mol": {"ωB97M-V": 85.7, "PBE0-D3(BJ)": 68.4, "r²SCAN-D4": 33.1, "LC-ωPBE-D3(BJ)": 112.8, "CCSD(T)": 69.6, "ωB97M-V in C-PCM": 74.1}, "range_over_the_methods_kJ_per_mol": 79.7, "that_range_as_percent_of_ωB97M-V's_barrier": 93, "by_ωB97M-V_it_runs": "from the separate reactants to saddle 2", "its_parts_by_ωB97M-V_kJ_per_mol": {"energy_in_a_vacuum": -86.4, "the_continuum": 127.4, "zero_point_energy": -1.6, "thermal_enthalpy": 1.8, "minus_T_times_entropy": 44.6}, "the_same_rise_by_the_structures'_B3LYP-D4_kJ_per_mol": 75.1, "the_same_rise_in_repeats_kJ_per_mol": {"ωB97M-V/def2-QZVPPD": 85.3, "ωB97M-V by Psi4": 85.4}}, "rates": [{"celsius": 25, "barrier_by_ωB97M-V_kJ_per_mol": 85.7, "log10_of_the_rate_per_second_with_1_mol_per_L_of_etchant": {"ωB97M-V": -2.2, "PBE0-D3(BJ)": 0.8, "r²SCAN-D4": 7.0, "LC-ωPBE-D3(BJ)": -7.0, "CCSD(T)": 0.6, "ωB97M-V in C-PCM": -0.2}, "log10_of_the_dilute_rate_constant_from_the_separate_reactants_by_ωB97M-V_L_per_mol_s": -2.2}, {"celsius": 80, "barrier_by_ωB97M-V_kJ_per_mol": 94.2, "log10_of_the_rate_per_second_with_1_mol_per_L_of_etchant": {"ωB97M-V": -1.1, "PBE0-D3(BJ)": 1.5, "r²SCAN-D4": 6.7, "LC-ωPBE-D3(BJ)": -5.1, "CCSD(T)": 1.3, "ωB97M-V in C-PCM": 1.3}}], "net_reaction": {"about": "That bond's reaction with the neutral reagent, between separate molecules in the continuum with no explicit water, each at 1 mol/L but for water, which is pure. The path's own products may differ from these, as by taking up water. Against eight measured equilibria, ωB97M-V's net reactions are 28 kJ/mol (109%) too favourable for the four in which HF replaces a borate's OH, and 6 (47%) off on average for the rest.", "smiles": "OO + [SiH3][SiH]([SiH3])[SiH3] >> O + O[Si]([SiH3])([SiH3])[SiH3]", "free_energy_at_25_C_kJ_per_mol": {"ωB97M-V": -391.8, "PBE0-D3(BJ)": -385.7, "r²SCAN-D4": -387.7, "LC-ωPBE-D3(BJ)": -392.3, "CCSD(T)": -401.8, "ωB97M-V in C-PCM": -389.2}, "energy_without_thermal_terms_by_ωB97M-V_kJ_per_mol": -408.0}, "starts_in_the_search": 9028, "series": ["Si–H, with H or SiH₃ on the centre, in which what changes is the number of SiH₃ groups on the centre", "Si–H, with OH or SiH₃ on the centre, in which what changes is the number of SiH₃ groups on the centre", "Si–H, with F or SiH₃ on the centre, in which what changes is the number of SiH₃ groups on the centre", "Si–H, with SiH₃ or GeH₃ on the centre, in which what changes is the number of GeH₃ groups on the centre", "M–H with three M′H₃ groups, in which what changes is the elements M and M′", "Si–H, with SiH₃ or OSiH₃ on the centre, in which what changes is the number of OSiH₃ groups on the centre", "Si(SiH₃)₃–H with each etchant"], "structures_ang": {"the separate cluster": ["Si -0.854 -2.035 -0.219", "Si -0.554 0.232 0.304", "Si -0.176 1.452 -1.663", "Si 1.281 0.477 1.745", "H 0.366 -2.557 -0.890", "H -1.093 -2.835 1.012", "H -2.010 -2.222 -1.136", "H -1.780 0.748 0.977", "H 1.048 0.942 -2.337", "H 0.017 2.896 -1.365", "H -1.322 1.314 -2.602", "H 1.491 1.907 2.096", "H 1.077 -0.292 3.001", "H 2.510 -0.028 1.078"], "the reactants' complex": ["Si 1.602 -1.368 -1.158", "Si 1.039 -0.604 0.983", "Si -1.236 -0.854 1.415", "Si 1.723 1.623 1.248", "H 1.831 -1.407 1.976", "O -0.746 0.560 -0.825", "O -1.236 1.915 -0.557", "O -2.590 -0.475 -2.286", "H 2.649 -2.429 -1.097", "H 0.431 -1.959 -1.858", "H 2.145 -0.272 -2.003", "H -1.955 0.438 1.595", "H -1.939 -1.713 0.430", "H -1.423 -1.551 2.732", "H 3.021 1.689 1.978", "H 0.741 2.416 2.035", "H 1.919 2.298 -0.061", "H -1.644 1.825 0.323", "H -2.484 -0.072 -3.159", "H -1.849 -0.058 -1.710"], "saddle 1": ["Si 1.637 -1.403 -1.165", "Si 0.852 -0.141 0.653", "Si -1.169 -0.774 1.642", "Si 1.509 2.110 0.766", "H 1.813 -0.674 1.730", "O -0.526 0.498 -0.962", "O -1.151 1.791 -0.701", "O -2.473 -0.907 -2.062", "H 2.564 -2.489 -0.729", "H 0.551 -2.060 -1.943", "H 2.402 -0.554 -2.123", "H -2.232 0.259 1.461", "H -1.692 -2.028 1.028", "H -1.077 -1.025 3.111", "H 2.864 2.197 1.391", "H 0.620 2.948 1.621", "H 1.618 2.775 -0.561", "H -1.807 1.585 -0.010", "H -2.582 -1.704 -1.522", "H -1.720 -0.403 -1.625"], "intermediate 1": ["Si 1.175 0.720 -1.759", "Si -0.266 0.613 0.084", "Si -2.577 0.741 -0.287", "Si 0.600 0.665 2.272", "H -0.245 2.203 0.118", "O -0.235 -1.308 0.230", "O -0.698 -1.970 -0.988", "O 2.270 -2.314 0.469", "H 1.658 -0.570 -2.334", "H 2.398 1.496 -1.395", "H 0.538 1.473 -2.882", "H -2.872 1.498 -1.540", "H -3.322 -0.550 -0.388", "H -3.226 1.508 0.819", "H 0.852 -0.621 2.985", "H 1.896 1.407 2.269", "H -0.325 1.453 3.140", "H -1.612 -2.209 -0.759", "H 2.637 -2.294 -0.427", "H 1.354 -1.943 0.373"], "saddle 2": ["Si 0.404 2.704 0.656", "Si -0.360 0.462 0.188", "Si -0.808 -0.162 2.406", "Si 1.753 -0.391 -0.422", "H -1.539 1.146 -0.653", "O -1.441 -0.520 -0.792", "O -1.168 -2.243 -0.809", "O -0.053 -2.217 -3.262", "H 1.531 2.818 1.636", "H -0.698 3.559 1.198", "H 0.874 3.404 -0.581", "H -1.207 -1.590 2.563", "H 0.396 0.056 3.258", "H -1.907 0.657 2.995", "H 1.865 -1.878 -0.453", "H 2.782 0.102 0.540", "H 2.165 0.097 -1.771", "H -2.105 -2.493 -0.845", "H -0.002 -1.277 -3.490", "H -0.483 -2.232 -2.363"], "the products' complex": ["Si 0.634 1.088 -2.524", "Si 0.100 0.167 -0.415", "Si -0.170 -2.150 -0.798", "Si 2.087 0.340 0.854", "H -2.852 -1.290 1.652", "O -1.179 0.851 0.293", "O -3.183 -0.727 0.938", "O -0.759 2.030 2.609", "H -0.486 0.946 -3.499", "H 1.825 0.416 -3.120", "H 0.948 2.543 -2.436", "H 1.049 -2.731 -1.433", "H -1.318 -2.448 -1.701", "H -0.405 -2.904 0.468", "H 3.217 -0.350 0.166", "H 2.507 1.755 1.070", "H 1.948 -0.283 2.203", "H -0.633 1.310 3.244", "H -0.921 1.568 1.728", "H -2.408 -0.129 0.701"]}, "run_times": ["search by a learned potential (OrbMol-v2) plus a model of solvation, 3 runs (14 to 20 atoms): 21 to 1,052 s each on 16 vCPUs (AMD EPYC).", "convergence of saddles, with the descents to their ends, by B3LYP-D4 in C-PCM water, in PySCF, 2 runs (20 atoms): 352 to 640 s each on 8 vCPUs (AMD EPYC, Intel Xeon).", "relaxation of the lowest candidates by B3LYP-D4 in C-PCM water, in PySCF, 4 runs (20 atoms): 58 to 275 s each on 8 vCPUs (AMD EPYC, Intel Xeon).", "vibrations by B3LYP-D4 in C-PCM water, in PySCF, 7 runs (14 to 20 atoms): 98 to 426 s each on 16 vCPUs (AMD EPYC, Intel Xeon).", "relaxation of the lowest candidates by B3LYP-D4 in C-PCM water, in PySCF, 5 runs (3 to 15 atoms): 17 to 62 s each on 4 vCPUs (AMD EPYC).", "search by a learned potential (OrbMol-v2) plus a model of solvation, 3 runs (3 to 6 atoms): 10 to 418 s each on 4 vCPUs (AMD EPYC).", "vibrations by B3LYP-D4 in C-PCM water, in PySCF, 3 runs (3 to 6 atoms): 7 to 28 s each on 4 vCPUs (AMD EPYC).", "def2-TZVPD single points in PySCF, in four functionals in SMD water, and in ωB97M-V also in C-PCM and a vacuum, 10 runs (3 to 20 atoms): 18 to 627 s each on 4 vCPUs (AMD EPYC, Intel Xeon).", "ωB97M-V/def2-QZVPPD single point in SMD water, in PySCF, 5 runs (20 atoms): 153 to 249 s each on 8 vCPUs (AMD EPYC, Intel Xeon).", "ωB97M-V/def2-QZVPPD single point in SMD water, in PySCF, 2 runs (6 to 14 atoms): 16 to 94 s each on 4 vCPUs (AMD EPYC)."]}